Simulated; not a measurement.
{"formula": "SrTaAsO6", "space_group": "P312", "property": "Seebeck coefficient against doping and temperature", "of": {"carriers": "electrons"}, "method": {"name": "Boltzmann equation at a constant relaxation time, on r²SCAN's bands with spin–orbit coupling", "program": "The DFT code and BoltzTraP2 26.3.1", "known_error": "In our only tests with gaps over 1 eV in r²SCAN, on three oxides and TiCoSb, whose gaps reach 2.2 eV, it fell short of all 14 measured coefficients, typically by a third."}, "notes": ["BoltzTraP2 interpolated the bands from 93 k-points that symmetry leaves distinct, and misses further points near the edges by about 2 meV.", "Each mass is that of one parabolic band with as many electrons and the same conductivity or Seebeck coefficient.", "The values without an axis are for grains of all orientations side by side.", "While one sign of carrier conducts, the coefficient depends on how the relaxation time changes with energy, and not on its length. The second set of values has scattering in proportion to the density of states, which in doped crystals missed measurements by more, nearly always falling short, and sometimes had the wrong sign.", "The highest power factor is sought among the dopings of 10¹⁷ to 10²¹ per cm³ that give the coefficient the carriers' own sign, and leave the Fermi level within 0.5 eV of the gap.", "Doping only moves the Fermi level in the static crystal's bands, which is crude at 10²¹ per cm³. Phonon drag and polarons are left out, and whether the crystal can be so doped or so heated isn't calculated.", "The remaining notes are on the crystal's structure and ground state.", "In a wide-gap oxide of Ti, V, Nb, Ta, Mo or W, the gap in r²SCAN is typically 0 to 15% below the measured edge of absorption, by our tests."], "values": {"net_doping_per_cm3": [1e+18, 1e+19, 1e+20, 1e+21], "seebeck_coefficient_microvolt_per_K": {"300 K": [-456, -262, -100, -29], "600 K": [-551, -355, -172, -55], "900 K": [-610, -413, -223, -77]}, "seebeck_coefficient_with_scattering_by_density_of_states_microvolt_per_K": {"300 K": [-401, -211, -62, -12], "600 K": [-491, -295, -116, -21], "900 K": [-544, -347, -159, -32]}, "seebeck_coefficient_by_axis_microvolt_per_K": {"a": {"300 K": [-456, -263, -101, -31], "600 K": [-553, -357, -175, -58], "900 K": [-614, -416, -227, -81]}, "c": {"300 K": [-450, -256, -93, 3], "600 K": [-536, -339, -153, -7], "900 K": [-581, -383, -190, -22]}}, "conductivity_over_relaxation_time_1e18_per_ohm_m_s": {"300 K": [0.041, 0.41, 3.9, 27], "600 K": [0.038, 0.38, 3.6, 26], "900 K": [0.035, 0.35, 3.3, 25]}, "conductivity_over_relaxation_time_by_axis_1e18_per_ohm_m_s": {"a": {"300 K": [0.054, 0.54, 5.1, 38], "600 K": [0.05, 0.5, 4.8, 37], "900 K": [0.047, 0.46, 4.5, 36]}, "c": {"300 K": [0.016, 0.16, 1.4, 5.1], "600 K": [0.013, 0.13, 1.2, 4.8], "900 K": [0.011, 0.11, 1.0, 4.4]}}, "fermi_level_above_the_conduction_band_bottom_eV": {"300 K": [-0.07, -0.01, 0.09, 0.37], "600 K": [-0.2, -0.08, 0.07, 0.36], "900 K": [-0.36, -0.18, 0.02, 0.34]}, "conductivity_mass_in_electron_masses": {"300 K": [0.68, 0.69, 0.73, 1.0], "600 K": [0.74, 0.74, 0.78, 1.1], "900 K": [0.81, 0.81, 0.85, 1.1]}, "seebeck_mass_in_electron_masses": {"300 K": [0.75, 0.75, 0.78, 0.97], "600 K": [0.78, 0.79, 0.81, 0.92], "900 K": [0.82, 0.82, 0.84, 0.89]}, "highest_power_factor_over_relaxation_time_1e10_W_per_m_K2_s": {"300 K": 4.0, "600 K": 11, "900 K": 20}, "doping_at_that_power_factor_per_cm3": {"300 K": 6e+19, "600 K": 2e+20, "900 K": 3e+20}, "seebeck_coefficient_at_that_power_factor_microvolt_per_K": {"300 K": -129, "600 K": -130, "900 K": -142}, "gap_of_these_bands_eV": 3.23}, "structure": {"cell": {"a": 5.128, "c": 5.345}, "sites": [["Sr", "1a", 0, 0, 0], ["Ta", "1d", "1/3", "2/3", 0.5], ["As", "1f", "2/3", "1/3", 0.5], ["O", "6l", 0.3939, 0.0208, 0.3023]], "relaxed_in": "r²SCAN", "starting_structure": "a calculated one from the Alexandria database"}, "ground_state": {"method": "r²SCAN", "program": "dft", "energy_above_hull_meV_per_atom": 71, "magnetic_order": "none"}, "notes_on_the_results": {"notes": ["The bands have a gap of 3.23 eV, against a gap of 3.25 eV without spin–orbit coupling.", "Within 0.3 eV of their bottom, the conduction bands have minima at Γ (one valley)."]}, "run_times": {"this_property": ["r²SCAN+SOC single point with band energies, 2 runs (9 atoms, 81 k-points): 18 s (bands at 55 k-points) and 37 s (bands at 72 k-points) on 16 vCPUs (Intel Xeon).", "r²SCAN+SOC single point with band energies (9 atoms, 81 k-points, bands at 6 k-points): 22 s on 4 vCPUs (Intel Xeon).", "BoltzTraP2, band interpolation and Boltzmann transport (9 atoms, 18 bands, 93 irreducible k-points): 12 s on 4 vCPUs (AMD EPYC).", "BoltzTraP2, band interpolation and search for valleys (9 atoms, 18 bands, 93 irreducible k-points): 3 s on 4 vCPUs (AMD EPYC).", "Together these used 17 vCPU-minutes."]}}